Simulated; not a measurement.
{"formula": "BN", "space_group": "P6_3/mmc", "property": "a dopant's or impurity's charge states, levels and formation energy", "of": {"defect": "Mg on B's site"}, "series": ["Guests on B's site in BN (P6_3/mmc)", "Mg on B's site in different crystals"], "results": {"r²SCAN+rVV10": {"method": {"name": "r²SCAN+rVV10 supercell at one k-point, searched from several starting structures in PBEsol, corrected for its size, and set against HSE06's band edges, with the energies of the states that are stable or nearly so from a larger supercell of 200 atoms", "program": "VASP 6.6.1 for the supercells and the alignment of the band edges, and our DFT code for the host's permittivities, gap in HSE06 and competing phases, with our own scripts for the search, the relaxations and the size correction", "known_error": "As it's run here, 23 levels of single acceptors were 0.20 eV from measured ones on average, or 48% of their mean depth, and mostly too deep. It gave no value for 1 more, which may be the harder ones. The tests of the method as it's run here weren't blind: the calculation, and our rules for which values count, were refined after results on those cases had been seen, though nothing was fitted to them. With earlier builds and no larger supercell, a blind test missed our pass mark on 15 acceptors, whose depths were 0.20 eV from measured ones on average (75% of the mean depth), and mostly too large. Formation energies were checked only for 8 interstitial 3d metals in Si, and were 0.43 eV (16%) from measured ones on average, and mostly too low.", "formation_energies": "They are VASP's, all lowered by 0.01 eV, which is our DFT code's difference from it on single points at a charge of −1, each with its own elements. That is because VASP's PAW files here are lighter."}, "values": {"host_band_gap_in_HSE06_eV": 5.51, "stable_charges": [1, 0, -1], "transition_levels": [{"charges": "+1/0", "above_valence_band_eV": 1.25, "below_conduction_band_eV": 4.27}, {"charges": "0/-1", "above_valence_band_eV": 2.23, "below_conduction_band_eV": 3.28}], "formation_energy_with_fermi_level_at_valence_band_top_eV": {"+1": 3.51, "0": 4.75, "-1": 6.99, "-2": 12.99}, "formation_energy_with_fermi_level_in_mid_gap_eV": 4.23, "growth_for_these_energies": {"favours_the_defect": "most", "chemical_potentials_from_elements_at_0_K_eV": {"Mg": -0.91, "B": -1.77}, "in_equilibrium_with": ["N₂ gas at 1000 K and 1 bar", "solid Mg₃N₂ from the Materials Project"]}, "unpaired_electrons": {"+1": 2, "0": 1, "-1": 0}}, "bader_charges": {"method": "Bader's partition of r²SCAN+rVV10's density in our DFT code, on VASP's structures and spins, in units of e. They are usually much smaller than formal charges.", "by_the_cell's_charge": {"+1": {"guest": 1.72, "atom_that_it_replaces": 2.31, "nearest_neighbours": [{"element": "N", "count": 4, "mean_charge": -2.02, "in_the_perfect_crystal": -2.31}]}, "0": {"guest": 1.71, "atom_that_it_replaces": 2.31, "nearest_neighbours": [{"element": "N", "count": 4, "mean_charge": -2.17, "in_the_perfect_crystal": -2.31}]}, "−1": {"guest": 1.7, "atom_that_it_replaces": 2.31, "nearest_neighbours": [{"element": "N", "count": 4, "mean_charge": -2.32, "in_the_perfect_crystal": -2.31}]}}}, "second_code": {"method": "Our DFT code repeated the stable states in r²SCAN+rVV10 as single points on VASP's structures and spins, with its own PAW files and its own energies of the elements. It then searched each for a lower electronic state, with the spin free and the atoms held. The structures, the band edges, any change in a larger supercell and any hydrogen-like estimate are taken from the first calculation, so those aren't checked.", "levels_above_valence_band": {"(+1/0)": {"VASP_eV": 1.25, "dft_eV": 1.23, "difference_as_percent_of_the_gap": -0.3}, "(0/−1)": {"VASP_eV": 2.23, "dft_eV": 2.22, "difference_as_percent_of_the_gap": -0.3}}, "formation_energy_from_the_elements_in_mid_gap": {"VASP_eV": 5.11, "dft_eV": 5.09, "difference_as_percent": -0.2}, "search_by_charge": {"+1": "It found no state more than 0.05 eV lower.", "0": "It found no state more than 0.05 eV lower.", "−1": "It found no state more than 0.05 eV lower."}}, "g0w0": {"method": "Our DFT code ran G₀W₀ from r²SCAN, without spin–orbit coupling, on the host's own cell, with a k-mesh of 6×6×2, and on the defect's closed shells, with the supercell's 96 sites and one k-point. A closed shell's quasiparticle gives the level with the atoms held, and our own code corrects that for the cell's size, taking its charge as a point. VASP's energy of the relaxation that follows is added where an electron leaves, and subtracted where one arrives. A level that takes several electrons at once is the mean of its steps. These levels weren't converged in the cell's size or checked against measurements, and a d or f level can depend strongly on the functional from which G₀W₀ starts.", "host's_gap_eV": 6.34, "levels": {"(0/−1)": {"r²SCAN+rVV10's_level_as_percent_of_HSE06's_gap": 41, "G₀W₀'s_level_above_its_valence_band_eV": 2.35, "as_percent_of_its_gap": 37, "steps": [{"from_charge": -1, "to_charge": 0, "G₀W₀'s_level_with_the_atoms_held_eV": 1.75, "r²SCAN+rVV10's_relaxation_energy_eV": 0.51, "change_in_a_larger_supercell_eV": 0.1}]}}}}, "HSE06": {"method": {"name": "HSE06 supercell at one k-point, with the atoms relaxed from where r²SCAN+rVV10 left them after a search in PBEsol, and corrected for its size, with r²SCAN+rVV10's changes of energy in a larger supercell of 200 atoms", "program": "Our DFT code, after the semilocal runs in VASP 6.6.1, with our own scripts for the search, the relaxations and the size correction", "known_error": "As it's run here, 22 levels of single acceptors were 0.12 eV from measured ones on average, or 29% of their mean depth. It gave no value for 2 more, which may be the harder ones. The tests of the method as it's run here weren't blind: the calculation, and our rules for which values count, were refined after results on those cases had been seen, though nothing was fitted to them."}, "values": {"host_band_gap_eV": 5.51, "stable_charges": [1, 0, -1], "transition_levels": [{"charges": "+1/0", "above_valence_band_eV": 1.07, "below_conduction_band_eV": 4.44}, {"charges": "0/-1", "above_valence_band_eV": 2.0, "below_conduction_band_eV": 3.51}], "capture_of_a_carrier": {"charge_before": 0, "captures": "electron", "zero_phonon_line_eV": 3.51, "relaxation_energy_eV": 0.66, "mean_phonon_energy_meV": 125, "huang_rhys_factor": null, "classical_barrier_to_nonradiative_capture_eV": 3.1, "emission_peak_if_radiative_eV": 2.86, "emission_width_at_300_K_eV": 0.68}}}, "DD-RSH-CAM": {"method": {"name": "DD-RSH-CAM supercell at one k-point, with the atoms relaxed from where r²SCAN+rVV10 left them after a search in PBEsol, and corrected for its size, with r²SCAN+rVV10's changes of energy in a larger supercell of 200 atoms", "program": "Our DFT code, after the semilocal runs in VASP 6.6.1, with our own scripts for the search, the relaxations and the size correction", "known_error": "As it's run here, 20 levels of single acceptors were 0.53 eV from measured ones on average, or 122% of their mean depth, and mostly too deep. We count that as a miss. It gave no value for 4 more, which may be the harder ones. The tests of the method as it's run here weren't blind: the calculation, and our rules for which values count, were refined after results on those cases had been seen, though nothing was fitted to them."}, "values": {"host_band_gap_eV": 6.73, "stable_charges": [1, 0, -1], "transition_levels": [{"charges": "+1/0", "above_valence_band_eV": 1.68, "below_conduction_band_eV": 5.05}, {"charges": "0/-1", "above_valence_band_eV": 2.66, "below_conduction_band_eV": 4.07}], "capture_of_a_carrier": {"charge_before": 0, "captures": "electron", "zero_phonon_line_eV": 4.07, "relaxation_energy_eV": 0.78, "mean_phonon_energy_meV": 131, "huang_rhys_factor": 6.0, "classical_barrier_to_nonradiative_capture_eV": 3.45, "emission_peak_if_radiative_eV": 3.29, "emission_width_at_300_K_eV": 0.76}}}}, "formation_energy_from_the_elements_in_mid_gap": {"about": "The guest comes from its element at 0 K, and any atom that it replaces returns to its own, so no compound limits their chemical potentials. The Fermi level is in the middle of HSE06's gap, and each method has its own lowest charge there. The elements have r²SCAN's structures and magnetic orders in each method, but for weak moments and moves worth under 0.05 eV, and any change that r²SCAN found in a larger supercell is added in each. Unless it's noted otherwise, the r²SCAN and rev-vdW-DF2 values are VASP's, shifted by our DFT code's difference from it on single points in r²SCAN. The HSE06 value comes from the same code and supercells as its levels, with no dispersion forces. The rev-vdW-DF2 value comes from single points in VASP on r²SCAN's structures and spins, at each charge within 0.5 eV of the lowest in r²SCAN. HSE06's and rev-vdW-DF2's formation energies haven't been checked against measurements.", "r²SCAN+rVV10": {"program": "VASP, shifted towards our DFT code", "charge": -1, "energy_eV": 5.09}, "HSE06": {"program": "our DFT code", "charge": -1, "energy_eV": 5.33, "by_charge_with_fermi_level_at_valence_band_top_eV": {"+1": 5.01, "0": 6.09, "−1": 8.09}}, "rev-vdW-DF2": {"program": "VASP, shifted towards our DFT code", "charge": -1, "energy_eV": 5.01}, "agreement": {"on_the_sign": "they agree", "spread_eV": 0.32, "spread_as_percent_of_the_mean_size": 6}}, "explaining_quantities": {"about": "These are for the first supercell, and the charges that came out stable, except those whose energy is only an estimate. Each functional relaxes from the last one's structure, and stops once it's predicted to gain under 8 meV more (16 in r²SCAN, after its first step), so distances may be a few hundredths of an Å off its own minimum, or still the last one's. One k-point can split bonds that should be equal, by as much as 6% for a soft centre in a narrow gap, and so a splitting of that size doesn't show a real distortion. A guest's move off its site may be false too. Orbitals are Kohn–Sham ones at the supercell's one k-point, which misses the band edges, and count from that functional's own valence-band top with no correction for the cell's charge, so they aren't transition levels. The nearest atoms needn't all be bonded.", "host_band_edges_on_r²SCAN+rVV10's_structure_with_the_mean_potentials_aligned": {"r²SCAN+rVV10": {"valence_band_top_eV": 0.0, "conduction_band_bottom_eV": 4.76}, "HSE06": {"valence_band_top_eV": -0.55, "conduction_band_bottom_eV": 4.96}}, "host_static_permittivity_in_r²SCAN_principal_values": [3.2, 6.3, 6.3], "r²SCAN+rVV10": {"moments_and_shares": "within VASP's atomic spheres", "nearest_atoms_of_the_replaced_atom_Å": {"N": [1.44, 1.44, 1.44]}, "by_charge": {"+1": {"no_atom_moved_in_this_functional": true, "nearest_atoms_Å": {"N": [1.98, 1.98, 1.99, 2.12]}, "guest_off_its_site_Å": 1.29, "largest_move_of_a_host_atom_Å": 0.21, "the_cell's_moment_μB": 2, "moment_on_the_guest_μB": 0.0, "highest_filled_orbital": {"eV": -0.09, "percent_on_the_guest": 0}, "lowest_empty_orbital": {"eV": 0.97, "percent_on_the_guest": 1}}, "0": {"nearest_atoms_Å": {"N": [1.9, 1.91, 1.98, 2.16]}, "guest_off_its_site_Å": 1.22, "largest_move_of_a_host_atom_Å": 0.31, "the_cell's_moment_μB": 1, "moment_on_the_guest_μB": 0.0, "highest_filled_orbital": {"eV": 0.92, "percent_on_the_guest": 2}, "lowest_empty_orbital": {"eV": 1.24, "percent_on_the_guest": 2}}, "-1": {"no_atom_moved_in_this_functional": true, "nearest_atoms_Å": {"N": [1.89, 1.89, 1.92, 2.24]}, "guest_off_its_site_Å": 1.1, "largest_move_of_a_host_atom_Å": 0.53, "the_cell's_moment_μB": 0, "highest_filled_orbital": {"eV": 1.23, "percent_on_the_guest": 3}, "lowest_empty_orbital": {"eV": 4.93, "percent_on_the_guest": 2}}}}, "HSE06": {"moments_and_shares": "Hirshfeld's and Voronoi's, in our DFT code", "nearest_atoms_of_the_replaced_atom_Å": {"N": [1.44, 1.44, 1.44]}, "by_charge": {"+1": {"nearest_atoms_Å": {"N": [1.98, 1.98, 1.99, 2.09]}, "guest_off_its_site_Å": 1.29, "largest_move_of_a_host_atom_Å": 0.18, "the_cell's_moment_μB": 2, "moment_on_the_guest_μB": 0.04, "highest_filled_orbital": {"eV": -0.02, "percent_on_the_guest": 1}, "lowest_empty_orbital": {"eV": 1.8, "percent_on_the_guest": 2}}, "0": {"nearest_atoms_Å": {"N": [1.9, 1.9, 1.98, 2.14]}, "guest_off_its_site_Å": 1.17, "largest_move_of_a_host_atom_Å": 0.23, "the_cell's_moment_μB": 1, "moment_on_the_guest_μB": 0.02, "highest_filled_orbital": {"eV": 0.87, "percent_on_the_guest": 2}, "lowest_empty_orbital": {"eV": 2.1, "percent_on_the_guest": 2}}, "-1": {"nearest_atoms_Å": {"N": [1.87, 1.88, 1.9, 2.22]}, "guest_off_its_site_Å": 1.06, "largest_move_of_a_host_atom_Å": 0.43, "the_cell's_moment_μB": 0, "highest_filled_orbital": {"eV": 1.05, "percent_on_the_guest": 3}, "lowest_empty_orbital": {"eV": 5.69, "percent_on_the_guest": 2}}}}, "DD-RSH-CAM": {"moments_and_shares": "Hirshfeld's and Voronoi's, in our DFT code", "nearest_atoms_of_the_replaced_atom_Å": {"N": [1.44, 1.44, 1.44]}, "by_charge": {"+1": {"nearest_atoms_Å": {"N": [1.96, 1.97, 1.98, 2.08]}, "guest_off_its_site_Å": 1.27, "largest_move_of_a_host_atom_Å": 0.18, "the_cell's_moment_μB": 2, "moment_on_the_guest_μB": 0.03, "highest_filled_orbital": {"eV": 0.25, "percent_on_the_guest": 2}, "lowest_empty_orbital": {"eV": 3.19, "percent_on_the_guest": 2}}, "0": {"nearest_atoms_Å": {"N": [1.89, 1.9, 1.98, 2.14]}, "guest_off_its_site_Å": 1.14, "largest_move_of_a_host_atom_Å": 0.19, "the_cell's_moment_μB": 1, "moment_on_the_guest_μB": 0.02, "highest_filled_orbital": {"eV": 0.79, "percent_on_the_guest": 2}, "lowest_empty_orbital": {"eV": 3.65, "percent_on_the_guest": 3}}, "-1": {"nearest_atoms_Å": {"N": [1.86, 1.86, 1.89, 2.21]}, "guest_off_its_site_Å": 1.02, "largest_move_of_a_host_atom_Å": 0.33, "the_cell's_moment_μB": 0, "highest_filled_orbital": {"eV": 0.97, "percent_on_the_guest": 2}, "lowest_empty_orbital": {"eV": 6.94, "percent_on_the_guest": 2}}}}}, "structure": {"host": {"relaxed_in": "r²SCAN+rVV10", "relaxed_by": "our DFT code", "cell": {"a": 2.501, "c": 6.529}, "sites": [["B", "2c", "1/3", "2/3", 0.25], ["N", "2d", "1/3", "2/3", 0.75]], "starting_structure": "a measured one from the Crystallography Open Database"}, "defect_in_r²SCAN+rVV10": {"supercell_vectors_Å": [[3.751, -6.497, 6.529], [-7.502, 0.0, 6.529], [-5.001, -8.662, 0.0]], "the_16_nearest_atoms_from_the_guest_by_charge_Å": {"+1": [["N", 1.39, -0.78, -1.18], ["N", 0.04, 1.55, -1.24], ["N", -1.3, -0.78, -1.28], ["N", 0.05, 0.0, 2.12], ["B", -1.23, -0.74, 2.18], ["B", 0.05, 1.47, 2.18], ["B", 1.32, -0.74, 2.17], ["B", -2.48, 0.01, -1.41], ["B", -1.23, 2.18, -1.38], ["B", -1.21, -2.19, -1.42], ["B", 1.3, -2.2, -1.37], ["B", 1.31, 2.18, -1.4], ["B", 2.57, 0.0, -1.35], ["N", -2.47, 1.45, -1.41], ["N", -2.46, 0.0, 2.09], ["N", 0.05, -2.9, -1.42]], "0": [["N", 1.46, -0.78, -0.94], ["N", 0.07, 1.64, -0.98], ["N", -1.25, -0.73, -1.35], ["N", 0.11, 0.05, 2.15], ["B", -1.17, -0.69, 2.23], ["B", 0.11, 1.52, 2.22], ["B", 1.38, -0.69, 2.21], ["B", -2.41, 0.08, -1.35], ["B", -1.13, -2.14, -1.36], ["B", -1.15, 2.28, -1.21], ["B", 1.4, -2.15, -1.19], ["B", 2.61, 0.01, -1.13], ["B", 1.33, 2.23, -1.16], ["N", -2.4, 1.52, -1.28], ["N", 0.12, -2.86, -1.28], ["N", 2.59, 1.48, -1.15]], "-1": [["N", -0.18, 1.76, 0.65], ["N", -1.63, -0.74, 0.6], ["N", 1.15, -0.67, 1.38], ["N", -0.2, 0.11, -2.23], ["B", 1.06, -0.62, -2.31], ["B", 1.08, -2.06, 1.24], ["B", 2.32, 0.08, 1.25], ["B", -1.5, -2.06, 1.02], ["B", 1.03, 2.32, 1.05], ["B", -1.48, -0.62, -2.27], ["B", -0.21, 1.58, -2.28], ["B", -2.73, 0.07, 0.89], ["B", -1.43, 2.32, 0.91], ["N", -0.21, -2.77, 1.1], ["N", 2.29, 1.55, 1.13], ["N", 1.05, -2.06, -2.24]]}}}, "notes": {"on all the methods": ["Charges from +1 to −3 were calculated, in a supercell of 96 atoms whose images lie 9.9 Å apart. There, at one mean-value k-point, away from Γ, VASP relaxed 44 defect structures with PBEsol, and then, with r²SCAN+rVV10, the best at each charge that the defect held. A relaxation stops, often at its first step in the second functional, once it is predicted to gain under 4 meV more in the first or 8 meV in the second (16 after its first step), and that gain is counted. One that runs out of steps may have up to 50 meV left. The size correction (after Kumagai and Oba) uses a static permittivity of 3.2 to 6.3 by axis. Of the structures in PBEsol, 24 began from random distortions, at charges of +1, 0, −1 and −2. Where PBEsol left other forms near the best there, the lowest few were relaxed in r²SCAN+rVV10 too. Last, one in PBEsol began from the best structure of a nearby charge. That stage found no clearly lower state that is counted.", "Each layer's mean position in its plane was held, since in a supercell one defect can make whole layers slide, as it couldn't in a large crystal.", "Only the nearest neighbours are listed, so longer bonds may be left out.", "Every value leaves out spin–orbit coupling, which in r²SCAN+rVV10 hardly changes the host's gap.", "The host was relaxed with its symmetry kept. On a coarser k-mesh that both codes took, VASP's gap with the supercell's PAW files differs from our DFT code's in HSE06 by −0.008 eV (−0.1%), and in DD-RSH-CAM by −0.008 eV (−0.1%).", "DD-RSH-CAM's share of exact exchange comes from the electronic permittivity in r²SCAN, and wasn't made self-consistent. Fitted to the screening in the random-phase approximation on r²SCAN's bands, its inverse range is 1.42 Å⁻¹.", "The search can still miss a lower structure. In 91 settled defects of a random sample, twelve further random starting structures at each charge that they held lowered the least energy at some Fermi level by over 0.1 eV in 11, in r²SCAN's first supercell. The median of those falls was 0.4 eV (17% of the gap), and the largest 1.9 eV. Counting unstable charges too, 27 of 424 states fell by over 0.1 eV. This record's values include no such further random structures.", "To scale any error here, 0.1 eV is 1.8% of this crystal's gap in HSE06. The tests and other runs of ours that the methods' notes cite mostly used earlier builds of the programs."], "on r²SCAN+rVV10": ["Aligned by the mean electrostatic potential, HSE06's valence-band top lies 0.55 eV below r²SCAN+rVV10's, and its conduction-band bottom 0.21 eV above r²SCAN+rVV10's, whose gap is 4.76 eV with the supercell's settings. Unless it is said below, a deep level stays put while those edges move, so its depth changes by that edge's shift.", "With r²SCAN+rVV10, VASP also relaxed the states that are stable or nearly so in a larger supercell, of 200 atoms whose images lie 12.5 Å apart, and corrected them likewise. That changed their energies by −0.07 eV at +1, +0.01 eV at 0 and +0.11 eV at −1. The results include those changes, while the structures and the relaxation that follows a capture are the first cell's. Any other charge takes the change of the nearest one that was repeated. Counting from the valence-band top, the first cell alone gave (+1/0) at 1.17 eV; (0/−1) at 2.13 eV. A still larger cell might move the formation energy by up to as much again, either way.", "At a charge of −1, it has 4 N at 1.89 to 2.24 Å, where B had 3 N at 1.44 Å, and lies 1.1 Å off the site. At a charge of 0, with one unpaired electron and 47% of the atoms' spin on one N, it has 4 N at 1.90 to 2.16 Å, where B had 3 N at 1.44 Å, and lies 1.2 Å off the site. At a charge of +1, with two unpaired electrons and 77% of the atoms' spin on three N, it has 4 N at 1.98 to 2.12 Å, where B had 3 N at 1.44 Å, and lies 1.3 Å off the site.", "Of that relaxation, 0.14 eV is the correction for the cell's size, mostly for the ions' polarisation beyond it. The motion and its forces are only those within the cell. That makes the band 0.58 eV wide at half its height in the cold, and 0.59 eV at 300 K. The two states' parabolas cross 3.4 eV up, which is the classical barrier to capture without light. Any error in HSE06's gap passes into these energies. Stiff modes rule the phonons' mean energy, and far softer ones the atoms' motion, so that Huang–Rhys factor can't be trusted. In our tests of an earlier version of this method in GaN, emission peaks were 0.15 to 0.9 eV too low, or 4 to 26% of its gap.", "With the Fermi level at the valence-band top, the formation energy is 19.32 eV at a charge of −3. By these runs that charge is never stable, and in a larger cell the defect may not keep it.", "N₂ is taken as no richer than at 1000 K and 1 bar, and all else is at 0 K.", "The supercell's shape and volume were held, and the strain around this Mg reaches its images, so the formation energies may be too high or too low.", "HSE06 often makes so wide a gap too narrow, by a few tenths of an eV or, in the widest, by over 2 eV, so levels may lie further from one edge or both than is given, and one just inside the true gap may be missed. The edges' error also passes into the formation energies of charged states, and of those with a shallow or localised carrier.", "The chemical potentials rest on energies at 0 K in r²SCAN+rVV10, by our DFT code, of the elements, the host and any competing phases, each relaxed within its symmetry and searched for lower magnetic states in small cells. Those phases were picked from lists of known and predicted crystals by earlier calculations and learned potentials' estimates, so one may have been missed. Unmeasured cells that seem to be only the host with a little of the guest weren't counted."], "on HSE06": ["Our DFT code then relaxed the perfect cell and five of the defect's structures in HSE06, on the same lattice but without dispersion forces. The perfect cell's atoms hardly moved. The valence-band top is the perfect cell's highest level, moved by HSE06's step from its k-point to the true top, and the gap of 5.5 eV is HSE06's by our DFT code.", "At each structure's end our DFT code searched for a lower electronic state, with the net spin free. The atoms were held in that search, so it can miss a state that is lower only once they have moved. For the states that count it found none more than 0.03 eV lower.", "With r²SCAN+rVV10, VASP also relaxed the states that are stable or nearly so in a larger supercell, of 200 atoms whose images lie 12.5 Å apart, and corrected them likewise. That changed their energies by −0.07 eV at +1, +0.01 eV at 0 and +0.11 eV at −1. HSE06 wasn't run in that cell, and its energies at those charges are given the same changes. Any other charge takes the change of the nearest one that was repeated.", "As the Fermi level rises through the gap, the defect's charge goes from +1 to 0, then −1. (+1/0) lies 1.07 eV above the valence-band top and 4.44 eV below the conduction-band bottom. (0/−1) lies 2.00 eV above the valence-band top and 3.51 eV below the conduction-band bottom.", "Counting from the valence-band top, the study from r²SCAN+rVV10's energies, in the same gap, has (+1/0) at 1.25 eV; (0/−1) at 2.23 eV.", "At a charge of −1, it has 4 N at 1.87 to 2.22 Å, where B had 3 N at 1.44 Å, and lies 1.1 Å off the site. At a charge of 0, with one unpaired electron and 56% of the atoms' spin on one N, it has 4 N at 1.90 to 2.14 Å, where B had 3 N at 1.44 Å, and lies 1.2 Å off the site. At a charge of +1, with two unpaired electrons and 73% of the atoms' spin on three N, it has 4 N at 1.98 to 2.09 Å, where B had 3 N at 1.44 Å, and lies 1.3 Å off the site.", "The defect's own relaxation in HSE06 gained 0.02 eV at +1, 0.05 eV at 0, 0.05 eV at −1, 0.03 eV at −2 and 0.03 eV at −3.", "At a charge of 0 the defect can capture an electron from the conduction-band bottom, which frees 3.51 eV. The atoms then move, by 1.9 amu^½ Å in mass-weighted distance, and give 0.66 eV to phonons, so the emission peaks at 2.86 eV. Of that relaxation, 0.14 eV is the correction for the cell's size, mostly for the ions' polarisation beyond it. The motion and its forces are only those within the cell. By the forces that set off that motion, the phonons' mean energy is 125 meV. That makes the band 0.67 eV wide at half its height in the cold, and 0.68 eV at 300 K. The two states' parabolas cross 3.1 eV up, which is the classical barrier to capture without light. Any error in HSE06's gap passes into these energies. Stiff modes rule the phonons' mean energy, and far softer ones the atoms' motion, so that Huang–Rhys factor can't be trusted. This hybrid's light, as it's calculated here, wasn't checked against measurement.", "HSE06 often makes so wide a gap too narrow, by a few tenths of an eV or, in the widest, by over 2 eV, so levels may lie further from one edge or both than is given, and one just inside the true gap may be missed.", "The search can miss holes that are trapped on separate anions, and the hybrid was given a further start for them only where its notes say so, on one choice of atoms. So a state with several holes may lie lower than any here, by some tenths of an eV or more, which would move or add levels on the valence band's side."], "on DD-RSH-CAM": ["Our DFT code then relaxed the perfect cell and five of the defect's structures in DD-RSH-CAM, on the same lattice but without dispersion forces. The perfect cell's atoms hardly moved. The valence-band top is the perfect cell's highest level, moved by DD-RSH-CAM's step from its k-point to the true top, and the gap of 6.7 eV is DD-RSH-CAM's by our DFT code. DD-RSH-CAM's share of exact exchange falls from 100% at short range to 26% at long range, which is the inverse of the crystal's electronic permittivity, and is half way between at 0.3 Å.", "At each structure's end our DFT code searched for a lower electronic state, with the net spin free. The atoms were held in that search, so it can miss a state that is lower only once they have moved. For the states that count it found none more than 0.03 eV lower.", "With r²SCAN+rVV10, VASP also relaxed the states that are stable or nearly so in a larger supercell, of 200 atoms whose images lie 12.5 Å apart, and corrected them likewise. That changed their energies by −0.07 eV at +1, +0.01 eV at 0 and +0.11 eV at −1. DD-RSH-CAM wasn't run in that cell, and its energies at those charges are given the same changes. Any other charge takes the change of the nearest one that was repeated.", "As the Fermi level rises through the gap, the defect's charge goes from +1 to 0, then −1. (+1/0) lies 1.68 eV above the valence-band top and 5.05 eV below the conduction-band bottom. (0/−1) lies 2.66 eV above the valence-band top and 4.07 eV below the conduction-band bottom.", "Counting from the valence-band top, the study from r²SCAN+rVV10's energies, in HSE06's gap of 5.5 eV, has (+1/0) at 1.25 eV; (0/−1) at 2.23 eV.", "At a charge of −1, it has 4 N at 1.86 to 2.21 Å, where B had 3 N at 1.44 Å, and lies 1.0 Å off the site. At a charge of 0, with one unpaired electron and 67% of the atoms' spin on one N, it has 4 N at 1.89 to 2.14 Å, where B had 3 N at 1.44 Å, and lies 1.1 Å off the site. At a charge of +1, with two unpaired electrons and 77% of the atoms' spin on three N, it has 4 N at 1.96 to 2.08 Å, where B had 3 N at 1.44 Å, and lies 1.3 Å off the site.", "At a charge of −3 it can rearrange, but the best such structure that was found misses being stable by 0.68 eV where it comes nearest: it has 3 N at 1.91 to 2.11 Å and 1 B at 2.30 Å, where B had 3 N at 1.44 Å, and lies 0.8 Å off the site, and one N atom has moved 1.0 Å off its site.", "The defect's own relaxation in DD-RSH-CAM gained 0.05 eV at +1, 0.17 eV at 0, 0.14 eV at −1, 0.07 eV at −2 and 0.06 eV at −3.", "At a charge of 0 the defect can capture an electron from the conduction-band bottom, which frees 4.07 eV. The atoms then move, by 1.6 amu^½ Å in mass-weighted distance, and give 0.78 eV to phonons, so the emission peaks at 3.29 eV. Of that relaxation, 0.14 eV is the correction for the cell's size, mostly for the ions' polarisation beyond it. The motion and its forces are only those within the cell. By the forces that set off that motion, the phonons' mean energy is 131 meV, and so the Huang–Rhys factor is 6.0. That makes the band 0.75 eV wide at half its height in the cold, and 0.76 eV at 300 K. The two states' parabolas cross 3.5 eV up, which is the classical barrier to capture without light. Any error in DD-RSH-CAM's gap passes into these energies. Stiff modes rule the phonons' mean energy, so the Huang–Rhys factor is a lower bound. This hybrid's light, as it's calculated here, wasn't checked against measurement.", "The search can miss holes that are trapped on separate anions, and the hybrid was given a further start for them only where its notes say so, on one choice of atoms. So a state with several holes may lie lower than any here, by some tenths of an eV or more, which would move or add levels on the valence band's side."]}, "run_times": ["HSE06 single point, with a search for lower states, in our DFT code (96 atoms): 127 s on 8 vCPUs (AMD EPYC).", "HSE06 relaxation, with a search for lower states, in our DFT code, 2 runs (96 atoms): 59 to 261 s each on 8 vCPUs (AMD EPYC).", "HSE06 band edges of the host in our DFT code (4 atoms): 4 s on 16 vCPUs (AMD EPYC).", "HSE06 relaxation, with a search for lower states, in our DFT code, 5 runs (96 atoms): 17 to 33 s each on one H200.", "DD-RSH-CAM single point, with a search for lower states, in our DFT code (96 atoms): 214 s on 8 vCPUs (AMD EPYC).", "DD-RSH-CAM relaxation, with a search for lower states, in our DFT code, 2 runs (96 atoms): 92 to 838 s each on 8 vCPUs (AMD EPYC, Intel Xeon).", "DD-RSH-CAM band edges of the host in our DFT code (4 atoms): 5 s on 16 vCPUs (AMD EPYC).", "DD-RSH-CAM relaxation, with a search for lower states, in our DFT code, 5 runs (96 atoms): 20 to 38 s each on one H200.", "HSE06 single point, with a search for lower states, in our DFT code (96 atoms): 8 s on one H200.", "DD-RSH-CAM single point, with a search for lower states, in our DFT code (96 atoms): 14 s on one H200.", "HSE06 single point of a reference in our DFT code, 2 runs (2 to 12 atoms): 19 to 24 s each on 8 vCPUs (AMD EPYC).", "r²SCAN+rVV10 single point, with a search for lower states, in our DFT code, 4 runs (96 atoms): 36 to 91 s each on 8 vCPUs (AMD EPYC).", "r²SCAN+rVV10 single point of a reference in our DFT code, 2 runs (2 to 12 atoms): 4 to 7 s each on 8 vCPUs (AMD EPYC).", "G₀W₀ of the host in our DFT code (4 atoms): 4 s on 32 vCPUs (AMD EPYC).", "G₀W₀ of a doped supercell in our DFT code (96 atoms): 33 s on 16 vCPUs (AMD EPYC)."]}